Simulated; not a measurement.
{"formula": "Sr2CuZrSe5", "space_group": "Cmc2_1", "property": "plasma frequency and Fermi velocity", "method": {"name": "r²SCAN+rVV10", "program": "The DFT code and BoltzTraP2 26.3.1", "known_error": "In our tests on 28 metals, its plasma frequencies missed the measured ones by 13% in the median and were mostly too high, most of all in the magnets Fe and FeSn, at 1.7 and 2.6 times the measured."}, "notes": ["BoltzTraP2 interpolated the bands from 605 irreducible k-points. The sums over the Fermi surface are at 300 K, without spin–orbit coupling. The plasma frequency is Drude's, unscreened. All electrons are taken to have one mean free path λ, which isn't calculated. Correlations that make electrons heavier are left out."], "structure": {"cell": {"a": 3.986, "b": 17.898, "c": 12.468}, "sites": [["Sr", "4a", 0, 0.1199, 0], ["Sr", "4a", 0, 0.1187, 0.3595], ["Cu", "4a", 0, 0.4346, 0.1024], ["Zr", "4a", 0, 0.1949, 0.6884], ["Se", "4a", 0, 0.0429, 0.7016], ["Se", "4a", 0, 0.2983, 0.3354], ["Se", "4a", 0, 0.3038, 0.0377], ["Se", "4a", 0, 0.3445, 0.681], ["Se", "4a", 0, 0.4994, 0.937]], "relaxed_in": "r²SCAN+rVV10", "starting_structure": "a calculated one from the Alexandria database"}, "values": {"plasma_frequency_eV": 1.68, "rms_fermi_velocity_1e5_m_per_s": 2.65, "resistivity_times_mean_free_path_1e-16_ohm_m2": 48.1, "lowest_plasma_frequency_eV": 0.69, "highest_plasma_frequency_eV": 2.36, "resistivity_times_mean_free_path_along_best_axis_1e-16_ohm_m2": 25.9, "resistivity_times_mean_free_path_along_worst_axis_1e-16_ohm_m2": 247}, "ground_state": {"method": "r²SCAN+rVV10", "program": "dft", "energy_above_hull_meV_per_atom": 34, "magnetic_order": "none"}, "notes_on_the_results": {"notes": ["The plasma frequency is 2.36 eV along a, 1.55 along c and 0.69 along b, with a root mean square of 1.68. On their own k-mesh, these sums have 0.38 states per eV and atom at the Fermi level.", "The resistivity times λ is 25.9 × 10⁻¹⁶ Ω m² along a, 50.5 along c and 247 along b, with a harmonic mean of 48.1."]}, "run_times": {"this_property": ["r²SCAN+rVV10 single point with band energies, 7 runs (18 atoms, 120 k-points): from 33 s (bands at 48 k-points) to 3.4 min (bands at 320 k-points) on 16 vCPUs (AMD EPYC), summing to 12 min.", "BoltzTraP2, band interpolation and Boltzmann transport, 4 runs (18 atoms, 6 bands): from 3 s (48 irreducible k-points) to 5 s (605 irreducible k-points) on 4 vCPUs (AMD EPYC), summing to 16 s.", "Together these used 3.1 vCPU-hours."]}}